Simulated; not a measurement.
{"formula": "Mn2FeAl", "space_group": "Pmmm", "property": "orbital make-up of the electronic states", "method": {"name": "r²SCAN, with Löwdin's projections of the states", "program": "our DFT code", "known_error": "In our tests on 61 crystals, our DFT code and VASP agreed within 0.05 eV on a centre and 1 point on a share nine times in ten, but another choice of orbitals often changes a share by 10 to 60% of itself, and typically moves a centre by 0.1 eV, or by 0.3 for an early metal's d and 0.7 for a metal's p."}, "notes": ["Our DFT code projects the states on free atoms' orbitals, made orthogonal by Löwdin's method, and our own script averages over energy, so counts and shares are approximate.", "A shell's centre is the mean energy of the middle 80% of its filled states, over all its element's atoms, and its marks are the means around their 10% and 90% points. Its count includes its share of the bonds, so a formally empty shell has one too.", "Energies are from the Fermi level, and states are counted down to −12 eV, or −17 for Al 3p. A shell may have gaps between its marks, so its centre is a mean and needn't be a level. Weight in a distant band can pull a mark far out, and the centre too.", "Densities of states are of both spins, and are converged to about 5%, except beside narrow peaks and in dips. Those at the Fermi level are averaged over about 0.1 eV, so beside a steep edge they take in its tail.", "The rest of the states lies in shells that aren't named, such as most elements' outer s, or in no orbital, as between the atoms. Most metals' empty p shells aren't projected on, so their neighbours' counts and shares take in part of that weight.", "The remaining notes are on the crystal's structure and ground state.", "r²SCAN puts the magnetic metals Cr, Fe and Co too low in energy beside many of their compounds, so one that has been made can seem unstable, most of all where that element is among its competing phases.", "r²SCAN can give a metal moments that are too large, or that the real one lacks, and can choose the wrong order.", "r²SCAN's large moments on Mn made several metals' volumes over 5% too large in our tests."], "caution": "The crystal's structure or ground state is in some doubt; see the notes after the results.", "structure": {"cell": {"a": 3.786, "b": 3.852, "c": 3.643}, "sites": [["Mn", "1a", 0, 0, 0], ["Mn", "1f", 0.5, 0.5, 0], ["Fe", "1d", 0.5, 0, 0.5], ["Al", "1g", 0, 0.5, 0.5]], "relaxed_in": "r²SCAN", "starting_structure": "a calculated one from the Alexandria database"}, "values": {"filled_shells": {"Mn 3d": {"electrons_per_atom": 5.7, "centre_eV": -2.61, "lower_mark_eV": -4.3, "upper_mark_eV": -0.8}, "Fe 3d": {"electrons_per_atom": 6.8, "centre_eV": -2.43, "lower_mark_eV": -4.2, "upper_mark_eV": -0.7}, "Al 3p": {"electrons_per_atom": 2.7, "centre_eV": -3.49, "lower_mark_eV": -6.3, "upper_mark_eV": -0.9}}, "states_at_the_fermi_level_per_eV_per_atom": 0.49, "mean_states_per_eV_per_atom_in_ranges_from_the_fermi_level": {"−1.5 to 0 eV": 0.89, "−0.3 to 0 eV": 0.53, "0 to 0.3 eV": 0.48, "0 to 1.5 eV": 0.65}, "shares_at_the_fermi_level_percent": {"Mn 3d": 39, "Fe 3d": 34, "Al 3p": 14, "the rest": 12}, "states_at_the_fermi_level_per_eV_per_atom_of_its_element": {"Mn 3d": 0.39, "Fe 3d": 0.68, "Al 3p": 0.28}}, "ground_state": {"method": "r²SCAN", "program": "our DFT code", "energy_above_hull_meV_per_atom": 29, "magnetic_order": "antiferromagnetic"}, "notes_on_the_results": {"notes": ["Within 1.5 eV of the Fermi level the density of states, per eV and atom and averaged over about 0.1 eV, is highest (1.38) at −1.00 eV. Within 1.5 eV of the Fermi level it is lowest (0.48) at +0.10 eV.", "The remaining notes are on the crystal's structure and ground state.", "The crystal's relaxation moved far from the starting structure.", "The crystal's structure is within 0.1 Å of space group P4/mmm.", "In its magnetic order, a distortion shifts atoms by up to 0.07 Å, which is averaged out in the structure that is given."]}, "run_times": {"this_property": ["Our DFT code, r²SCAN single point with density of states (8 atoms, 450 k-points, 2,754-point k-mesh for the density of states, spin-polarised): 44 s on 16 vCPUs (AMD EPYC)."]}}